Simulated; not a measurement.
{"formula": "BaGaSi", "space_group": "P6_3/mmc", "property": "orbital make-up of the electronic states", "method": {"name": "r²SCAN, with Löwdin's projections of the states", "program": "our DFT code", "known_error": "In our tests on 61 crystals, our DFT code and VASP agreed within 0.05 eV on a centre and 1 point on a share nine times in ten, but another choice of orbitals often changes a share by 10 to 60% of itself, and typically moves a centre by 0.1 eV, or by 0.3 for an early metal's d and 0.7 for a metal's p."}, "notes": ["Our DFT code projects the states on free atoms' orbitals, made orthogonal by Löwdin's method, and our own script averages over energy, so counts and shares are approximate.", "A shell's centre is the mean energy of the middle 80% of its filled states, over all its element's atoms, and its marks are the means around their 10% and 90% points. Its count includes its share of the bonds, so a formally empty shell has one too.", "Energies are from the Fermi level, and states are counted down to −17 eV. A shell may have gaps between its marks, so its centre is a mean and needn't be a level. Weight in a distant band can pull a mark far out, and the centre too.", "Densities of states are of both spins, and are converged to about 5%, except beside narrow peaks and in dips. Those at the Fermi level are averaged over about 0.1 eV, so beside a steep edge they take in its tail.", "The rest of the states lies in shells that aren't named, such as most elements' outer s, or in no orbital, as between the atoms. Most metals' empty p shells aren't projected on, so their neighbours' counts and shares take in part of that weight.", "The empty d shell of Ba is projected on for the shares, and not for the counts.", "The d shell of Ba is wide enough to take in part of the neighbours' states, so its weight at the Fermi level can be too high.", "These states are calculated without spin–orbit coupling, which would split Ba 5p."], "structure": {"cell": {"a": 4.232, "c": 20.665}, "sites": [["Ba", "2a", 0, 0, 0], ["Ba", "2b", 0, 0, 0.25], ["Ga", "4f", "1/3", "2/3", 0.1252], ["Si", "4f", "1/3", "2/3", 0.6248]], "relaxed_in": "r²SCAN", "starting_structure": "a calculated one from the Open Quantum Materials Database"}, "values": {"filled_shells": {"Ba 5p": {"electrons_per_atom": 6.0, "centre_eV": -13.78, "lower_mark_eV": -14.1, "upper_mark_eV": -13.0}, "Ga 4s": {"electrons_per_atom": 1.1, "centre_eV": -7.3, "lower_mark_eV": -9.8, "upper_mark_eV": -4.0}, "Ga 4p": {"electrons_per_atom": 2.7, "centre_eV": -3.12, "lower_mark_eV": -9.3, "upper_mark_eV": -0.4}, "Si 3p": {"electrons_per_atom": 3.3, "centre_eV": -2.88, "lower_mark_eV": -7.2, "upper_mark_eV": -1.2}}, "states_at_the_fermi_level_per_eV_per_atom": 0.4, "mean_states_per_eV_per_atom_in_ranges_from_the_fermi_level": {"−1.5 to 0 eV": 0.33, "−0.3 to 0 eV": 0.46, "0 to 0.3 eV": 0.39, "0 to 1.5 eV": 0.44}, "shares_at_the_fermi_level_percent": {"Ba 5d": 56, "Ga 4p": 24, "Si 3p": 13, "Ga 4s": 1, "the rest": 5}, "states_at_the_fermi_level_per_eV_per_atom_of_its_element": {"Ba 5d": 0.67, "Ga 4s": 0.018, "Ga 4p": 0.29, "Si 3p": 0.16}}, "ground_state": {"method": "r²SCAN", "program": "our DFT code", "energy_above_hull_meV_per_atom": 0, "magnetic_order": "none"}, "notes_on_the_results": {"notes": ["Within 1.5 eV of the Fermi level the density of states, per eV and atom and averaged over about 0.1 eV, is highest (0.62) at +1.40 eV. Within 1.5 eV of the Fermi level it is lowest (0.057) at −1.00 eV."]}, "run_times": {"this_property": ["Our DFT code, r²SCAN single point with density of states, 2 runs (12 atoms, 300 k-points, 1,296-point k-mesh for the density of states): 23 s each on 16 vCPUs (AMD EPYC).", "Of these, the runs added for the analysis of the shells (methods run: r²SCAN) used 6.1 vCPU-minutes.", "Of these, the runs added for the analysis of the Fermi level (methods run: r²SCAN) used 6.1 vCPU-minutes.", "A calculation may also rest on runs that weren't added for it."]}}